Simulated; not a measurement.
{"formula": "MnAlF5", "space_group": "Immm", "property": "refractive index and optical absorption", "method": {"name": "r²SCAN+U by independent particles, moved to HSE06's gap, without excitons, local fields, phonons or spin–orbit coupling", "program": "dft", "known_error": "We have no test on magnets, and in our tests on 54 other crystals with direct gaps over 1.2 eV, it missed the refractive index measured below the gap by 3% on average."}, "notes": ["In a magnet one shift for all transitions is crude, and those within an ion's own shell, which colour many such crystals, are missing.", "The onsets share the error of HSE06's gap. We have no test on such salts of divalent manganese, and in our tests on ten ionic halides without moments, to which it gave 4 to 6 eV, HSE06 was 1.1 to 2.6 eV narrower than the measured band gap.", "The remaining notes are on the crystal's structure and ground state.", "In our tests on five chlorides and bromides, the gap in r²SCAN with a U was up to 1.5 eV too narrow. We have tested no fluoride, whose gap may be several eV too narrow.", "r²SCAN+U can choose the wrong magnetic order, or give one to a crystal that really has none."], "caution": "Some of these results are doubtful; see the notes after them.", "values": {"refractive_index_at_long_wavelengths": 1.41, "electronic_permittivity": 2.0, "refractive_index_at_589_nm": 1.42, "refractive_index_at_589_nm_by_polarisation": {"along a": 1.43, "along b": 1.41, "along c": 1.42}, "birefringence_at_long_wavelengths": 0.013, "birefringence_at_589_nm": 0.013, "abbe_number": 100, "onset_of_direct_absorption_at_1_per_μm_eV": 6.71, "onset_above_band_gap_eV": 0.67, "onset_of_direct_absorption_at_10_per_μm_eV": 8.26, "direct_absorption_at_589_nm_per_μm": 0, "efficiency_of_an_ideal_solar_cell_0.5_μm_thick_by_direct_absorption_percent": 0.0}, "structure": {"cell": {"a": 3.593, "b": 6.26, "c": 7.597}, "sites": [["Mn", "2a", 0, 0, 0], ["Al", "2c", 0.5, 0.5, 0], ["F", "2d", 0.5, 0, 0.5], ["F", "4h", 0, 0.2909, 0.5], ["F", "4i", 0, 0, 0.266]], "relaxed_in": "r²SCAN+U (U = 1.7 eV on Mn)", "starting_structure": "a calculated one from the Alexandria database"}, "ground_state": {"method": "r²SCAN+U", "program": "dft", "energy_above_hull_meV_per_atom": 14, "magnetic_order": "antiferromagnetic"}, "notes_on_the_results": {"notes": ["Every transition is moved up by 1.18 eV, which makes the least direct gap 6.04 eV, as in HSE06. That is also its band gap, to within 0.02 eV.", "The transition across r²SCAN+U's least direct gap is forbidden or nearly so: its Kane energy 2|p|²/m is under 0.01 eV. The first transition at that point whose mean Kane energy is 1 eV or more lies 2.85 eV higher.", "Direct absorption that is under 1 per μm, but can still matter in a thick piece, begins at the least direct gap of 6.04 eV.", "Some polarisation reaches 1 per μm at 6.59 eV, but from 7.01 to 7.20 eV none does, and only at 7.49 eV do they all. By axis, it is first reached at 6.59 eV along a, 7.46 eV along b and 7.20 eV along c. In between, the strongest absorption falls back to 0.25 per μm, at 7.03 eV.", "Up to 13 eV, the mean ε₂, smoothed by 0.1 eV, has peaks of 0.22 at 8.3 eV, 1.1 at 10.2 eV and 1.3 at 12.2 eV.", "A weaker band lies below the main absorption, and the onset at 1 per μm may be either's."]}, "run_times": {"this_property": ["HSE06 single point with band energies (14 atoms, 45 k-points, bands at 5 k-points, spin-polarised): 19 s on 16 vCPUs (AMD EPYC).", "r²SCAN+U single point with independent-particle optics (14 atoms, 288 k-points, 144-point k-mesh for the optics, 102 bands, k·p interpolation between the k-points, spin-polarised): 47 s on 16 vCPUs (AMD EPYC).", "r²SCAN+U single point with independent-particle optics (14 atoms, 288 k-points, 1 k-point for the optics, 36 empty bands, spin-polarised): 17 s on 16 vCPUs (AMD EPYC).", "Together these used 22 vCPU-minutes."]}}